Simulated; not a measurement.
{"series": "H beside N on the Si site of Si in a stack of Si₄O₅N₂ on Si(001), by its depth at interface 1, Si(001) under Si₄O₅N₂", "what_changes": "its depth, and with it the local bonds and strain, which differ from site to site", "about": "These values are gathered from the members' own records, and the series may have further members that aren't given here. A pair of members is compared in the methods that have both. The methods disagree on it if two put it in opposite orders, each by more than any stated margin, and it's otherwise too close to tell if one is within that margin. Signs are counted likewise. A percentage is null where the mean size is within the margin. Agreement between methods doesn't show that they're right.", "quantities": [{"quantity": "the binding energy against the free atoms or radicals, in eV, with the Fermi level at mid-gap in Si", "methods_and_checks": ["Plane-wave PAW DFT, with waves that fade out about a cutoff of 510 eV and end at 561, the one k-point (¼, ¼, ¼) and 0.01 eV of Gaussian smearing. The meta-GGA r²SCAN and the screened hybrid HSE06 each relaxed all the atoms, at a fixed lattice. The learned potential PET-MAD proposed the forms. Each defect is in its lowest held charge, and a group such as OH is whole unless a note says otherwise. A layer's band edges are calculated apart, in the same functional on a k-mesh, and lined up by the potential at its inner atoms. They are the bulk material's, and lack a thin layer's confinement, though a monolayer's are those of the lone sheet. A crystal's have r²SCAN's shift from spin–orbit coupling, which nothing else has, and a glass's lie in the tails of its bands. Against 10 measured activation energies of H₂'s reaction with dangling bonds and of the H's loss, with zero-point terms, HSE06 was 0.35 eV off on average (16% of their size). That missed our marks, but beat predicting no change between like cases. The others' mean misses were: HISS 0.36 eV (17%), r²SCAN 0.39 eV (18%). At the Si and Ge of a channel, its barriers counted from H₂ in the gas were on average 0.33 eV too low (21%), and its energies to free an H atom 0.48 eV too high (18%). Some of the measured barriers count from H₂ dissolved in the oxide, which could move that first error by 0.1 eV (6%) either way. Those are all in Si, SiGe, SiC or SiO₂, and no other material's, passivant's or step's energy was checked. r²SCAN's anharmonic X–H stretches were on average 2.6% from 12 measured ones, some of them on free surfaces. That failed our check, as it did no better between like cases than predicting no change. Against 10 measured levels of dangling bonds at Si and SiC under SiO₂, HSE06 was 0.58 eV off on average (28% of the gap). That failed our check, as it did no better between like cases than predicting no change. On Si its +1/0 levels were on average 0.31 eV too low (28%), and its 0/−1 levels 0.13 eV too high (12%). On SiC those of a C adatom over a second-layer C, which may not be the measured centre, were 2.01 eV too high (62%). Against 46 measured levels of main-group defects in bulk crystals, placed in the middle of such stacks' channels, HSE06 gave a value for 43, and was 0.13 eV off on average (7% of the gap). That missed our marks, but beat predicting no change between like cases. Against 24 measured levels of transition metals placed likewise, HSE06 was 0.18 eV off on average (13% of the gap). That passed our check. Against 9 measured levels in insulators, which are less surely assigned, HSE06 gave a value for 7, and was 0.54 eV off on average (8% of the insulator's calculated gap), mostly too low. That missed our marks, but beat predicting no change between like cases. Against 36 measured valence offsets at insulators, HSE06 was 0.73 eV off on average (36% of their size), mostly too low. That missed our marks, but beat predicting no change between like cases. HSE06's isotropic hyperfine couplings were a median of 22% from 9 measured ones. That missed our marks, but beat predicting no change between like cases."], "members": [{"member": "at a depth of 2.1 Å (Si110, which was bonded to three Si and one O)", "note": "At mid-gap HSE06 has the charge +1 when bare, and 0 with the passivant. In HSE06's charge +2, +1 and 0 the passivant isn't bonded to N237, as it is in the rest. A level between the two sorts moves the passivant, which may have a barrier. Bare: In HSE06 these atoms have left their sites in the clean stack, by up to 2.3 Å: in charge +1, 0 and −1, N237. The energies and levels of such a charge include that rearrangement. With the passivant: In HSE06's charge −1 every held start rebonded, so that the defect left the site at which it was made, or spread into the glass. A level to a charge that stayed includes that rearrangement, which needn't be undone when the carrier returns. With the passivant: In HSE06 these atoms have left their sites in the clean stack, by up to 2.5 Å: in charge +2, +1 and 0, N237 and Si101. The energies and levels of such a charge include that rearrangement. With the passivant: In HSE06's charge −1 the defect's rebonding has left Si91 short of a bond, about 4 Å away and 3.2 Å into the Si from interface 1, Si(001) under Si₄O₅N₂. A carrier on such an atom counts as staying at the defect, but the place given and the model of the images don't follow it there. ", "HSE06": 3.06, "HISS": 3.13, "r²SCAN": 3.2}, {"member": "at a depth of 3.9 Å (Si94, which was bonded to four Si)", "HSE06": 3.19, "HISS": 3.28, "r²SCAN": 3.19}, {"member": "at a depth of 7.3 Å (Si66, which was bonded to four Si)", "note": "In HSE06's charge 0 the passivant isn't bonded to N237, as it is in the rest. A level between the two sorts moves the passivant, which may have a barrier.", "HSE06": 2.88, "HISS": 2.94, "r²SCAN": 2.89}], "agreement": {"margin": 0.05, "all methods": {"on_each_member's_sign": {"agree": 3, "disagree": 0}, "on_each_pair's_order": {"agree": 2, "disagree": 0, "too_close_to_tell": 1}}, "HISS against HSE06": {"on_each_member's_sign": {"agree": 3, "disagree": 0}, "on_each_pair's_order": {"agree": 3, "disagree": 0}, "mean_difference": 0.0733, "mean_absolute_difference_as_percent_of_the_mean_size": 2.4, "mean_absolute_difference_in_changes_between_members_as_percent_of_their_mean_size": 9.7}, "r²SCAN against HSE06": {"on_each_member's_sign": {"agree": 3, "disagree": 0}, "on_each_pair's_order": {"agree": 2, "disagree": 0, "too_close_to_tell": 1}, "mean_difference": 0.05, "mean_absolute_difference_as_percent_of_the_mean_size": 1.6, "mean_absolute_difference_in_changes_between_members_as_percent_of_their_mean_size": 45.2}}}, {"quantity": "the energy that passivation takes up, in eV, with atoms exchanged with their elements and the Fermi level at mid-gap in Si", "methods_and_checks": ["Plane-wave PAW DFT, with waves that fade out about a cutoff of 510 eV and end at 561, the one k-point (¼, ¼, ¼) and 0.01 eV of Gaussian smearing. The meta-GGA r²SCAN and the screened hybrid HSE06 each relaxed all the atoms, at a fixed lattice. The learned potential PET-MAD proposed the forms. Each defect is in its lowest held charge, and a group such as OH is whole unless a note says otherwise. A layer's band edges are calculated apart, in the same functional on a k-mesh, and lined up by the potential at its inner atoms. They are the bulk material's, and lack a thin layer's confinement, though a monolayer's are those of the lone sheet. A crystal's have r²SCAN's shift from spin–orbit coupling, which nothing else has, and a glass's lie in the tails of its bands. Against 10 measured activation energies of H₂'s reaction with dangling bonds and of the H's loss, with zero-point terms, HSE06 was 0.35 eV off on average (16% of their size). That missed our marks, but beat predicting no change between like cases. The others' mean misses were: HISS 0.36 eV (17%), r²SCAN 0.39 eV (18%). At the Si and Ge of a channel, its barriers counted from H₂ in the gas were on average 0.33 eV too low (21%), and its energies to free an H atom 0.48 eV too high (18%). Some of the measured barriers count from H₂ dissolved in the oxide, which could move that first error by 0.1 eV (6%) either way. Those are all in Si, SiGe, SiC or SiO₂, and no other material's, passivant's or step's energy was checked. r²SCAN's anharmonic X–H stretches were on average 2.6% from 12 measured ones, some of them on free surfaces. That failed our check, as it did no better between like cases than predicting no change. Against 10 measured levels of dangling bonds at Si and SiC under SiO₂, HSE06 was 0.58 eV off on average (28% of the gap). That failed our check, as it did no better between like cases than predicting no change. On Si its +1/0 levels were on average 0.31 eV too low (28%), and its 0/−1 levels 0.13 eV too high (12%). On SiC those of a C adatom over a second-layer C, which may not be the measured centre, were 2.01 eV too high (62%). Against 46 measured levels of main-group defects in bulk crystals, placed in the middle of such stacks' channels, HSE06 gave a value for 43, and was 0.13 eV off on average (7% of the gap). That missed our marks, but beat predicting no change between like cases. Against 24 measured levels of transition metals placed likewise, HSE06 was 0.18 eV off on average (13% of the gap). That passed our check. Against 9 measured levels in insulators, which are less surely assigned, HSE06 gave a value for 7, and was 0.54 eV off on average (8% of the insulator's calculated gap), mostly too low. That missed our marks, but beat predicting no change between like cases. Against 36 measured valence offsets at insulators, HSE06 was 0.73 eV off on average (36% of their size), mostly too low. That missed our marks, but beat predicting no change between like cases. HSE06's isotropic hyperfine couplings were a median of 22% from 9 measured ones. That missed our marks, but beat predicting no change between like cases."], "members": [{"member": "at a depth of 2.1 Å (Si110, which was bonded to three Si and one O)", "note": "At mid-gap HSE06 has the charge +1 when bare, and 0 with the passivant. In HSE06's charge +2, +1 and 0 the passivant isn't bonded to N237, as it is in the rest. A level between the two sorts moves the passivant, which may have a barrier. Bare: In HSE06 these atoms have left their sites in the clean stack, by up to 2.3 Å: in charge +1, 0 and −1, N237. The energies and levels of such a charge include that rearrangement. With the passivant: In HSE06's charge −1 every held start rebonded, so that the defect left the site at which it was made, or spread into the glass. A level to a charge that stayed includes that rearrangement, which needn't be undone when the carrier returns. With the passivant: In HSE06 these atoms have left their sites in the clean stack, by up to 2.5 Å: in charge +2, +1 and 0, N237 and Si101. The energies and levels of such a charge include that rearrangement. With the passivant: In HSE06's charge −1 the defect's rebonding has left Si91 short of a bond, about 4 Å away and 3.2 Å into the Si from interface 1, Si(001) under Si₄O₅N₂. A carrier on such an atom counts as staying at the defect, but the place given and the model of the images don't follow it there. ", "HSE06": -0.8, "HISS": -0.87, "r²SCAN": -0.87}, {"member": "at a depth of 3.9 Å (Si94, which was bonded to four Si)", "HSE06": -0.92, "HISS": -1.01, "r²SCAN": -0.86}, {"member": "at a depth of 7.3 Å (Si66, which was bonded to four Si)", "note": "In HSE06's charge 0 the passivant isn't bonded to N237, as it is in the rest. A level between the two sorts moves the passivant, which may have a barrier.", "HSE06": -0.62, "HISS": -0.68, "r²SCAN": -0.56}], "agreement": {"margin": 0.05, "all methods": {"on_each_member's_sign": {"agree": 3, "disagree": 0}, "on_each_pair's_order": {"agree": 2, "disagree": 0, "too_close_to_tell": 1}}, "HISS against HSE06": {"on_each_member's_sign": {"agree": 3, "disagree": 0}, "on_each_pair's_order": {"agree": 3, "disagree": 0}, "mean_difference": -0.0733, "mean_absolute_difference_as_percent_of_the_mean_size": 9.4, "mean_absolute_difference_in_changes_between_members_as_percent_of_their_mean_size": 10.0}, "r²SCAN against HSE06": {"on_each_member's_sign": {"agree": 3, "disagree": 0}, "on_each_pair's_order": {"agree": 2, "disagree": 0, "too_close_to_tell": 1}, "mean_difference": 0.0167, "mean_absolute_difference_as_percent_of_the_mean_size": 8.1, "mean_absolute_difference_in_changes_between_members_as_percent_of_their_mean_size": 43.3}}}, {"quantity": "the level +2/+1 with the passivant, in eV over the valence edge of Si", "methods_and_checks": ["Plane-wave PAW DFT, with waves that fade out about a cutoff of 510 eV and end at 561, the one k-point (¼, ¼, ¼) and 0.01 eV of Gaussian smearing. The meta-GGA r²SCAN and the screened hybrid HSE06 each relaxed all the atoms, at a fixed lattice. The learned potential PET-MAD proposed the forms. Each defect is in its lowest held charge, and a group such as OH is whole unless a note says otherwise. A layer's band edges are calculated apart, in the same functional on a k-mesh, and lined up by the potential at its inner atoms. They are the bulk material's, and lack a thin layer's confinement, though a monolayer's are those of the lone sheet. A crystal's have r²SCAN's shift from spin–orbit coupling, which nothing else has, and a glass's lie in the tails of its bands. Against 10 measured activation energies of H₂'s reaction with dangling bonds and of the H's loss, with zero-point terms, HSE06 was 0.35 eV off on average (16% of their size). That missed our marks, but beat predicting no change between like cases. The others' mean misses were: HISS 0.36 eV (17%), r²SCAN 0.39 eV (18%). At the Si and Ge of a channel, its barriers counted from H₂ in the gas were on average 0.33 eV too low (21%), and its energies to free an H atom 0.48 eV too high (18%). Some of the measured barriers count from H₂ dissolved in the oxide, which could move that first error by 0.1 eV (6%) either way. Those are all in Si, SiGe, SiC or SiO₂, and no other material's, passivant's or step's energy was checked. r²SCAN's anharmonic X–H stretches were on average 2.6% from 12 measured ones, some of them on free surfaces. That failed our check, as it did no better between like cases than predicting no change. Against 10 measured levels of dangling bonds at Si and SiC under SiO₂, HSE06 was 0.58 eV off on average (28% of the gap). That failed our check, as it did no better between like cases than predicting no change. On Si its +1/0 levels were on average 0.31 eV too low (28%), and its 0/−1 levels 0.13 eV too high (12%). On SiC those of a C adatom over a second-layer C, which may not be the measured centre, were 2.01 eV too high (62%). Against 46 measured levels of main-group defects in bulk crystals, placed in the middle of such stacks' channels, HSE06 gave a value for 43, and was 0.13 eV off on average (7% of the gap). That missed our marks, but beat predicting no change between like cases. Against 24 measured levels of transition metals placed likewise, HSE06 was 0.18 eV off on average (13% of the gap). That passed our check. Against 9 measured levels in insulators, which are less surely assigned, HSE06 gave a value for 7, and was 0.54 eV off on average (8% of the insulator's calculated gap), mostly too low. That missed our marks, but beat predicting no change between like cases. Against 36 measured valence offsets at insulators, HSE06 was 0.73 eV off on average (36% of their size), mostly too low. That missed our marks, but beat predicting no change between like cases. HSE06's isotropic hyperfine couplings were a median of 22% from 9 measured ones. That missed our marks, but beat predicting no change between like cases."], "members": [{"member": "at a depth of 2.1 Å (Si110, which was bonded to three Si and one O)", "note": "In HSE06 these two charges are never the lowest together. In HSE06's charge +2, +1 and 0 the passivant isn't bonded to N237, as it is in the rest. A level between the two sorts moves the passivant, which may have a barrier. Bare: In HSE06 these atoms have left their sites in the clean stack, by up to 2.3 Å: in charge +1, 0 and −1, N237. The energies and levels of such a charge include that rearrangement. With the passivant: In HSE06's charge −1 every held start rebonded, so that the defect left the site at which it was made, or spread into the glass. A level to a charge that stayed includes that rearrangement, which needn't be undone when the carrier returns. With the passivant: In HSE06 these atoms have left their sites in the clean stack, by up to 2.5 Å: in charge +2, +1 and 0, N237 and Si101. The energies and levels of such a charge include that rearrangement. With the passivant: In HSE06's charge −1 the defect's rebonding has left Si91 short of a bond, about 4 Å away and 3.2 Å into the Si from interface 1, Si(001) under Si₄O₅N₂. A carrier on such an atom counts as staying at the defect, but the place given and the model of the images don't follow it there. ", "HSE06": 0.4, "HISS": 0.48, "TASK": -0.36, "r²SCAN": 0.0}, {"member": "at a depth of 7.3 Å (Si66, which was bonded to four Si)", "note": "In HSE06's charge 0 the passivant isn't bonded to N237, as it is in the rest. A level between the two sorts moves the passivant, which may have a barrier.", "HSE06": -0.35, "HISS": -0.31, "TASK": -0.6}], "agreement": {"margin": 0.05, "HISS against HSE06": {"on_each_member's_sign": {"agree": 2, "disagree": 0}, "on_each_pair's_order": {"agree": 1, "disagree": 0}, "mean_difference": 0.06, "mean_absolute_difference_as_percent_of_the_mean_size": 16.0, "mean_absolute_difference_in_changes_between_members_as_percent_of_their_mean_size": 5.3}, "TASK against HSE06": {"on_each_member's_sign": {"agree": 1, "disagree": 1}, "on_each_pair's_order": {"agree": 1, "disagree": 0}, "mean_difference": -0.505, "mean_absolute_difference_as_percent_of_the_mean_size": 134.7, "mean_absolute_difference_in_changes_between_members_as_percent_of_their_mean_size": 68.0}}}, {"quantity": "the level +1/0 with the passivant, in eV over the valence edge of Si", "methods_and_checks": ["Plane-wave PAW DFT, with waves that fade out about a cutoff of 510 eV and end at 561, the one k-point (¼, ¼, ¼) and 0.01 eV of Gaussian smearing. The meta-GGA r²SCAN and the screened hybrid HSE06 each relaxed all the atoms, at a fixed lattice. The learned potential PET-MAD proposed the forms. Each defect is in its lowest held charge, and a group such as OH is whole unless a note says otherwise. A layer's band edges are calculated apart, in the same functional on a k-mesh, and lined up by the potential at its inner atoms. They are the bulk material's, and lack a thin layer's confinement, though a monolayer's are those of the lone sheet. A crystal's have r²SCAN's shift from spin–orbit coupling, which nothing else has, and a glass's lie in the tails of its bands. Against 10 measured activation energies of H₂'s reaction with dangling bonds and of the H's loss, with zero-point terms, HSE06 was 0.35 eV off on average (16% of their size). That missed our marks, but beat predicting no change between like cases. The others' mean misses were: HISS 0.36 eV (17%), r²SCAN 0.39 eV (18%). At the Si and Ge of a channel, its barriers counted from H₂ in the gas were on average 0.33 eV too low (21%), and its energies to free an H atom 0.48 eV too high (18%). Some of the measured barriers count from H₂ dissolved in the oxide, which could move that first error by 0.1 eV (6%) either way. Those are all in Si, SiGe, SiC or SiO₂, and no other material's, passivant's or step's energy was checked. r²SCAN's anharmonic X–H stretches were on average 2.6% from 12 measured ones, some of them on free surfaces. That failed our check, as it did no better between like cases than predicting no change. Against 10 measured levels of dangling bonds at Si and SiC under SiO₂, HSE06 was 0.58 eV off on average (28% of the gap). That failed our check, as it did no better between like cases than predicting no change. On Si its +1/0 levels were on average 0.31 eV too low (28%), and its 0/−1 levels 0.13 eV too high (12%). On SiC those of a C adatom over a second-layer C, which may not be the measured centre, were 2.01 eV too high (62%). Against 46 measured levels of main-group defects in bulk crystals, placed in the middle of such stacks' channels, HSE06 gave a value for 43, and was 0.13 eV off on average (7% of the gap). That missed our marks, but beat predicting no change between like cases. Against 24 measured levels of transition metals placed likewise, HSE06 was 0.18 eV off on average (13% of the gap). That passed our check. Against 9 measured levels in insulators, which are less surely assigned, HSE06 gave a value for 7, and was 0.54 eV off on average (8% of the insulator's calculated gap), mostly too low. That missed our marks, but beat predicting no change between like cases. Against 36 measured valence offsets at insulators, HSE06 was 0.73 eV off on average (36% of their size), mostly too low. That missed our marks, but beat predicting no change between like cases. HSE06's isotropic hyperfine couplings were a median of 22% from 9 measured ones. That missed our marks, but beat predicting no change between like cases."], "members": [{"member": "at a depth of 2.1 Å (Si110, which was bonded to three Si and one O)", "note": "In HSE06 these two charges are never the lowest together. In HSE06's charge +2, +1 and 0 the passivant isn't bonded to N237, as it is in the rest. A level between the two sorts moves the passivant, which may have a barrier. Bare: In HSE06 these atoms have left their sites in the clean stack, by up to 2.3 Å: in charge +1, 0 and −1, N237. The energies and levels of such a charge include that rearrangement. With the passivant: In HSE06's charge −1 every held start rebonded, so that the defect left the site at which it was made, or spread into the glass. A level to a charge that stayed includes that rearrangement, which needn't be undone when the carrier returns. With the passivant: In HSE06 these atoms have left their sites in the clean stack, by up to 2.5 Å: in charge +2, +1 and 0, N237 and Si101. The energies and levels of such a charge include that rearrangement. With the passivant: In HSE06's charge −1 the defect's rebonding has left Si91 short of a bond, about 4 Å away and 3.2 Å into the Si from interface 1, Si(001) under Si₄O₅N₂. A carrier on such an atom counts as staying at the defect, but the place given and the model of the images don't follow it there. ", "HSE06": -0.83, "HISS": -0.72, "TASK": -1.12, "r²SCAN": -0.99}, {"member": "at a depth of 7.3 Å (Si66, which was bonded to four Si)", "note": "In HSE06's charge 0 the passivant isn't bonded to N237, as it is in the rest. A level between the two sorts moves the passivant, which may have a barrier.", "HSE06": -0.23, "HISS": -0.1, "TASK": -0.69, "r²SCAN": -0.47}], "agreement": {"margin": 0.05, "HISS against HSE06": {"on_each_member's_sign": {"agree": 2, "disagree": 0}, "on_each_pair's_order": {"agree": 1, "disagree": 0}, "mean_difference": 0.12, "mean_absolute_difference_as_percent_of_the_mean_size": 22.6, "mean_absolute_difference_in_changes_between_members_as_percent_of_their_mean_size": 3.3}, "TASK against HSE06": {"on_each_member's_sign": {"agree": 2, "disagree": 0}, "on_each_pair's_order": {"agree": 1, "disagree": 0}, "mean_difference": -0.375, "mean_absolute_difference_as_percent_of_the_mean_size": 70.8, "mean_absolute_difference_in_changes_between_members_as_percent_of_their_mean_size": 28.3}, "r²SCAN against HSE06": {"on_each_member's_sign": {"agree": 2, "disagree": 0}, "on_each_pair's_order": {"agree": 1, "disagree": 0}, "mean_difference": -0.2, "mean_absolute_difference_as_percent_of_the_mean_size": 37.7, "mean_absolute_difference_in_changes_between_members_as_percent_of_their_mean_size": 13.3}}}]}